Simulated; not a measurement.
{"material": "amorphous SiO₂/largely crystalline HfO₂ with an oxide layer of 75% Pb and 25% Ce", "family": "dipole layers between amorphous silica and largely crystalline hafnia", "design": {"dopant": "Pb", "codopant": "Ce", "share": 25}, "added_cations_1e14_per_cm2": {"Ce": 1.81, "Pb": 5.44}, "method": "Learned potentials made this structure. NEP89 quenched the two films, and PET-MAD relaxed them, and then, with every mass set to 25 u, melted the middle of the stack at 5000 K, held it at 3200 K for 4.5 ps, cooled it to 1400 K in 9 ps and then to 100 K, and relaxed it. r²SCAN at 500 eV (PAW, Γ point, dipole correction) then relaxed it for up to 12 steps, towards 0.12 eV/Å. Atoms tagged 0 stayed where the potentials put them, and those tagged 2 moved as one body. The undoped stacks' and crystalline oxides' values were calculated beforehand in the DFT code, with the same PAW files. A threshold shift is the vacuum step of a blank, which is the same stack with a layer of HfO₂, less this stack's.", "check_against_measurements": "This method missed its check: for six elements, differences between mean shifts were 0.32 V off, where 0.25 was allowed and predicting no change gives 0.44. That supports a large change's direction, and not its size. The other quantities are unchecked. No measured shift was compared for Ce. No measured shift was compared for Pb.", "limits": "There is no silicon channel, gate metal or fixed charge, and the layer was put at the interface by hand. The potentials have no explicit long-range electrostatics. PET-MAD's energies favour large dipoles more than r²SCAN's do, so it probably exaggerates differences between layers. The slab's free faces can set its gap. The melt's height is fixed by an assumed volume for each oxide, which the added thickness mostly repeats.", "note": "This is one small glass. Its step scatters from glass to glass by 0.6 to 1.2 V, depending on the layer, so only the mean of many is a prediction. A state's shares are as the DFT code divides it among the atoms, and another division would give other shares.", "zero_of_the_shifts": "The blank only adds HfO₂ to HfO₂, which should shift nothing, yet its vacuum step lies 0.26 ± 0.05 V from that of the stack with no layer, for an unknown cause. So the zero of these shifts is unsure by about that much, and those from the blank were mostly more negative than the measured ones.", "threshold_shift_of_all_cells_V": {"mean": -0.707, "standard_error": 0.065, "cells": 122, "mean_from_the_stack_with_no_layer": -0.448}, "r2SCAN": {"vacuum_step_hafnia_less_silica_eV": 0.284, "slab_gap_eV": 1.297, "highest_filled_state_shares": {"Si": 0.0, "O": 0.72, "Hf": 0.05, "Pb": 0.22, "Ce": 0.0}, "lowest_empty_state_shares": {"Si": 0.0, "O": 0.04, "Hf": 0.0, "Pb": 0.0, "Ce": 0.96}, "threshold_shift_V": -1.657, "largest_force_left_eV_per_angstrom": 0.079, "dopants": {"Ce": {"effective_coordination_number": 3.94, "oxygen_bond_angstrom": 2.135, "share_of_its_oxygens_on_Si": 0.43, "share_of_its_oxygens_on_Hf": 0.43}, "Pb": {"effective_coordination_number": 3.36, "oxygen_bond_angstrom": 2.312, "share_of_its_oxygens_on_Si": 0.32, "share_of_its_oxygens_on_Hf": 0.74}}, "Si_O_Si_bridges": 43, "oxygens_on_one_Si": 10, "O_O_bonds": 0}, "structure_from_the_learned_potentials": {"cell_angstrom": [10.5, 10.5, 29.0], "elements": "Si Si Si O Si O Si O O O O Si Si Si Si O O Si O Si Si O O Si O Si O O Si O O Si O Si O Si Si O Si Si Si O O O O O O O O Si O O O O Si O O O O O O O O O O O O O O O O O O Hf Hf O O O O O O O O O Hf O O O O O O O O Hf O O O Hf O Hf O O Hf O Hf Hf Hf O O O Hf O O Hf Hf O O Hf O O Hf Hf O O O Hf Hf O O Hf Hf O Hf O O O O Hf Hf O O Hf O O O O O Pb Pb Ce O O Pb O Pb Pb O O Ce Pb O O", "tags": "101111000111011101011101101001101000010001110000010101001001000001010111211112112111222122212111221211221122222222112222112121111211212112121221111111111111111111", "positions_angstrom": [[4.499, 6.365, 10.439], [4.583, 10.281, 6.021], [7.921, 0.961, 13.324], [7.203, 6.863, 17.997], [0.745, 9.324, 11.515], [7.946, 3.853, 10.021], [7.96, 3.932, 8.407], [3.571, 0.845, 5.263], [2.392, 4.998, 7.525], [6.689, 2.012, 13.388], [5.775, 6.889, 9.568], [10.284, 8.095, 14.141], [2.43, 1.911, 5.78], [4.612, 0.606, 10.957], [4.169, 3.278, 10.242], [3.327, 0.687, 9.889], [4.439, 0.126, 7.624], [1.244, 3.645, 11.478], [9.932, 1.533, 7.28], [9.715, 5.83, 11.953], [9.937, 1.456, 10.895], [0.153, 9.241, 13.021], [4.771, 2.489, 8.802], [3.591, 8.592, 12.441], [8.791, 4.657, 12.536], [3.667, 1.329, 8.426], [3.146, 6.441, 9.608], [2.744, 3.464, 5.352], [8.448, 7.494, 6.578], [9.301, 8.854, 15.247], [5.994, 0.183, 10.301], [3.612, 7.319, 6.308], [4.892, 4.735, 10.637], [7.721, 10.218, 5.84], [0.664, 5.128, 5.66], [2.115, 6.365, 8.357], [6.062, 6.389, 8.047], [8.913, 1.643, 12.165], [2.249, 4.91, 5.9], [8.604, 1.15, 8.133], [9.87, 1.815, 5.676], [2.6, 3.591, 10.5], [10.44, 8.638, 10.248], [9.141, 6.495, 10.514], [9.361, 3.34, 5.338], [0.924, 1.578, 5.211], [7.606, 2.42, 7.948], [9.434, 7.773, 7.856], [8.337, 8.736, 5.538], [9.982, 7.337, 9.37], [4.711, 6.505, 7.187], [4.736, 2.237, 11.386], [7.852, 10.403, 7.452], [0.621, 0.399, 11.181], [9.651, 4.77, 6.082], [9.295, 4.494, 7.655], [0.678, 6.348, 9.0], [6.132, 10.405, 5.494], [3.072, 6.178, 5.252], [0.27, 1.147, 16.314], [4.128, 8.732, 5.722], [7.008, 7.414, 7.272], [8.808, 6.131, 5.748], [6.715, 4.896, 8.036], [2.352, 7.602, 7.318], [2.207, 8.652, 11.57], [8.712, 0.802, 5.096], [4.451, 7.329, 11.736], [2.51, 1.845, 7.407], [9.014, 0.854, 9.676], [7.578, 9.957, 12.965], [0.712, 5.204, 11.666], [8.748, 1.606, 23.83], [3.247, 6.819, 19.755], [8.55, 10.39, 19.746], [4.785, 10.343, 18.27], [1.99, 10.275, 18.201], [8.717, 3.357, 21.876], [2.126, 1.559, 20.056], [4.661, 1.552, 20.181], [1.063, 8.592, 23.904], [7.374, 1.603, 19.916], [4.716, 3.347, 18.352], [2.145, 5.113, 19.702], [4.872, 5.094, 22.36], [8.751, 8.598, 23.84], [8.715, 10.345, 21.884], [6.245, 4.545, 13.691], [5.992, 3.348, 22.064], [3.502, 1.599, 23.842], [8.72, 6.856, 21.874], [5.838, 5.114, 16.363], [0.747, 6.851, 22.074], [3.212, 3.327, 19.71], [1.409, 2.931, 12.905], [9.832, 5.104, 20.143], [3.503, 8.589, 23.83], [7.461, 6.847, 23.456], [9.953, 10.169, 18.216], [10.127, 5.102, 22.361], [9.843, 3.06, 18.185], [7.386, 8.695, 19.772], [7.456, 3.352, 23.456], [3.468, 6.828, 21.882], [8.59, 6.854, 19.683], [3.302, 10.356, 19.797], [10.128, 8.597, 22.373], [3.462, 10.351, 21.885], [3.463, 3.339, 21.876], [3.501, 5.085, 23.836], [10.128, 1.6, 22.368], [1.061, 1.6, 23.898], [1.058, 5.1, 23.894], [7.459, 10.349, 23.464], [5.846, 8.477, 18.462], [2.119, 8.566, 20.188], [0.74, 3.35, 22.078], [2.212, 10.346, 23.474], [6.312, 8.595, 23.888], [0.741, 10.347, 22.09], [8.577, 3.362, 19.683], [5.892, 5.067, 18.495], [6.306, 5.098, 23.885], [8.605, 1.272, 14.796], [8.748, 5.106, 23.827], [9.102, 0.014, 16.36], [5.94, 1.653, 18.466], [4.702, 6.788, 18.347], [9.928, 1.509, 20.19], [2.211, 6.842, 23.467], [0.792, 8.591, 18.696], [4.643, 8.603, 20.184], [4.871, 1.599, 22.366], [2.162, 7.298, 17.927], [6.309, 1.605, 23.889], [2.052, 3.016, 18.006], [9.886, 8.644, 20.282], [4.879, 8.593, 22.363], [0.777, 1.564, 18.459], [5.987, 10.349, 22.08], [7.542, 0.164, 17.732], [2.212, 3.346, 23.465], [5.993, 6.844, 22.065], [4.622, 5.092, 20.232], [4.265, 10.07, 12.156], [7.18, 3.318, 17.921], [5.551, 1.641, 16.302], [2.915, 6.818, 15.626], [4.163, 10.293, 15.965], [6.964, 3.736, 11.944], [7.377, 5.089, 19.843], [3.545, 8.381, 14.01], [7.342, 9.14, 10.931], [0.94, 7.403, 14.98], [7.012, 7.037, 15.664], [0.656, 5.063, 17.989], [9.91, 7.143, 18.23], [5.602, 8.603, 16.394], [6.477, 3.302, 15.5], [0.19, 2.888, 14.816], [9.619, 6.968, 13.128], [0.128, 2.862, 10.558]]}, "structure_after_r2SCAN": {"cell_angstrom": [10.5, 10.5, 29.0], "elements": "Si Si Si O Si O Si O O O O Si Si Si Si O O Si O Si Si O O Si O Si O O Si O O Si O Si O Si Si O Si Si Si O O O O O O O O Si O O O O Si O O O O O O O O O O O O O O O O O O Hf Hf O O O O O O O O O Hf O O O O O O O O Hf O O O Hf O Hf O O Hf O Hf Hf Hf O O O Hf O O Hf Hf O O Hf O O Hf Hf O O O Hf Hf O O Hf Hf O Hf O O O O Hf Hf O O Hf O O O O O Pb Pb Ce O O Pb O Pb Pb O O Ce Pb O O", "tags": "101111000111011101011101101001101000010001110000010101001001000001010111211112112111222122212111221211221122222222112222112121111211212112121221111111111111111111", "positions_angstrom": [[4.51, 6.335, 10.407], [4.583, 10.281, 6.021], [7.987, 0.834, 13.112], [7.515, 6.554, 17.506], [0.83, 9.247, 11.41], [8.084, 3.842, 9.982], [7.96, 3.932, 8.407], [3.571, 0.845, 5.263], [2.392, 4.998, 7.525], [6.702, 1.807, 13.087], [5.782, 6.891, 9.554], [10.413, 7.893, 13.936], [2.43, 1.911, 5.78], [4.619, 0.623, 10.944], [4.142, 3.276, 10.198], [3.334, 0.663, 9.87], [4.439, 0.126, 7.624], [1.252, 3.584, 11.322], [9.932, 1.533, 7.28], [9.667, 5.702, 11.801], [10.024, 1.377, 10.812], [0.357, 9.123, 12.942], [4.771, 2.489, 8.802], [3.616, 8.55, 12.322], [8.751, 4.583, 12.476], [3.667, 1.329, 8.426], [3.151, 6.442, 9.595], [2.744, 3.464, 5.352], [8.448, 7.494, 6.578], [9.357, 8.585, 14.987], [6.024, 0.313, 10.277], [3.612, 7.319, 6.308], [4.896, 4.714, 10.557], [7.721, 10.218, 5.84], [0.664, 5.128, 5.66], [2.115, 6.365, 8.357], [6.062, 6.389, 8.047], [9.072, 1.589, 12.108], [2.249, 4.91, 5.9], [8.604, 1.15, 8.133], [9.87, 1.815, 5.676], [2.584, 3.617, 10.326], [10.44, 8.552, 10.222], [9.067, 6.396, 10.382], [9.361, 3.34, 5.338], [0.924, 1.578, 5.211], [7.606, 2.42, 7.948], [9.434, 7.773, 7.856], [8.337, 8.736, 5.538], [9.964, 7.276, 9.337], [4.711, 6.505, 7.187], [4.636, 2.249, 11.378], [7.852, 10.403, 7.452], [0.698, 0.313, 11.063], [9.651, 4.77, 6.082], [9.295, 4.494, 7.655], [0.669, 6.311, 8.958], [6.132, 10.405, 5.494], [3.072, 6.178, 5.252], [0.496, 0.833, 15.785], [4.128, 8.732, 5.722], [7.008, 7.414, 7.272], [8.808, 6.131, 5.748], [6.715, 4.896, 8.036], [2.352, 7.602, 7.318], [2.31, 8.615, 11.346], [8.712, 0.802, 5.096], [4.501, 7.274, 11.708], [2.51, 1.845, 7.407], [9.014, 0.775, 9.652], [7.755, 9.827, 12.678], [0.665, 5.111, 11.497], [9.088, 1.271, 23.3], [3.561, 6.507, 19.244], [8.853, 10.055, 19.283], [5.065, 10.014, 17.829], [2.298, 9.953, 17.636], [9.058, 3.022, 21.346], [2.429, 1.223, 19.533], [4.955, 1.246, 19.675], [1.404, 8.257, 23.374], [7.693, 1.293, 19.445], [5.035, 3.035, 17.821], [2.476, 4.794, 19.153], [5.212, 4.76, 21.83], [9.092, 8.264, 23.31], [9.055, 10.011, 21.354], [6.116, 4.392, 13.399], [6.332, 3.013, 21.534], [3.842, 1.264, 23.312], [9.061, 6.522, 21.345], [6.062, 4.866, 15.964], [1.088, 6.516, 21.545], [3.521, 2.998, 19.18], [1.502, 2.868, 12.72], [10.183, 4.751, 19.578], [3.844, 8.255, 23.3], [7.802, 6.513, 22.927], [10.232, 9.876, 17.729], [10.468, 4.768, 21.832], [10.126, 2.698, 17.617], [7.708, 8.354, 19.301], [7.797, 3.017, 22.926], [3.809, 6.493, 21.352], [8.908, 6.537, 19.165], [3.583, 10.018, 19.297], [10.468, 8.263, 21.843], [3.803, 10.016, 21.356], [3.804, 3.004, 21.347], [3.842, 4.751, 23.306], [10.469, 1.265, 21.839], [1.401, 1.266, 23.369], [1.399, 4.765, 23.364], [7.8, 10.015, 22.934], [6.169, 8.178, 17.971], [2.413, 8.244, 19.636], [1.08, 3.015, 21.548], [2.553, 10.011, 22.944], [6.653, 8.261, 23.358], [1.082, 10.012, 21.56], [8.905, 3.023, 19.167], [6.201, 4.78, 18.057], [6.647, 4.764, 23.356], [8.563, 1.138, 14.615], [9.089, 4.772, 23.297], [9.264, -0.219, 15.978], [6.227, 1.299, 18.036], [5.018, 6.488, 17.854], [10.25, 1.196, 19.666], [2.552, 6.507, 22.937], [1.081, 8.28, 18.144], [4.954, 8.272, 19.676], [5.212, 1.265, 21.836], [2.487, 6.996, 17.385], [6.65, 1.27, 23.359], [2.359, 2.674, 17.47], [10.218, 8.318, 19.748], [5.22, 8.259, 21.834], [1.084, 1.232, 17.942], [6.327, 10.014, 21.55], [7.747, -0.218, 17.351], [2.552, 3.011, 22.935], [6.334, 6.509, 21.536], [4.934, 4.763, 19.713], [4.317, 10.026, 12.103], [7.474, 2.987, 17.415], [5.78, 1.263, 15.909], [3.041, 6.439, 15.212], [4.263, 9.994, 15.589], [6.93, 3.633, 11.785], [7.722, 4.76, 19.35], [3.465, 8.294, 13.869], [7.393, 9.184, 10.622], [1.02, 7.115, 14.749], [7.198, 6.752, 15.143], [0.947, 4.743, 17.489], [10.237, 6.806, 17.715], [5.846, 8.326, 15.912], [6.55, 3.003, 15.231], [0.248, 2.723, 14.63], [9.66, 6.916, 12.868], [0.182, 2.764, 10.382]]}, "run_times": ["melt and quench of 2 cells with the learned potential PET-MAD, 64 runs (162 atoms): 2,190 to 7,304 s each on 4 vCPUs (AMD EPYC, Intel Xeon).", "r²SCAN relaxation, 128 runs (162 atoms): 320 to 14,587 s each on 16 vCPUs (AMD EPYC, Intel Xeon).", "HSE06 single point, 3 runs (162 atoms): 591 to 923 s each on 16 vCPUs (AMD EPYC)."]}